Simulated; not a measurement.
{"formula": "Cu3AuAl2", "space_group": "C2/m", "property": "Bader charges", "method": {"name": "r²SCAN, with Bader's analysis of the density", "program": "our DFT code", "known_error": "In our tests on over 100 crystals, our DFT code's and VASP's mean charges of an element differed by 0.01 e in the median, and by about 0.3 e at most, in perchlorates, where our DFT code's match a calculation with all the electrons."}, "notes": ["Sites are numbered by element in the order of the structure's list, and are given only where an element's atoms differ by 0.05 e or more.", "A Bader charge is not an oxidation state: in a salt it's usually smaller, and in an alloy it also counts how the atoms share the space.", "Our own script averages the atoms' charges, and gives any maximum of the density on a bond between two like atoms of a non-metal or metalloid to those atoms.", "Electrons between the atoms, as in an electride, count as an atom's unless the density has a maximum there.", "The values leave out spin–orbit coupling."], "values": {"mean_charges_e": {"Cu": -0.39, "Au": -1.92, "Al": 1.55}, "charges_of_unlike_sites_e": {"Cu1": -0.42, "Cu2": -0.22, "Cu3": -0.54, "Al1": 1.64, "Al2": 1.46}, "mean_basin_volumes_Å3": {"Cu": 13.5, "Au": 24.9, "Al": 8.0}}, "structure": {"cell": {"a": 11.986, "b": 3.924, "c": 7.905, "beta": 119.03}, "sites": [["Cu", "4i", 0.0465, 0, 0.3878], ["Cu", "4i", 0.2868, 0, 0.6059], ["Cu", "4i", 0.3852, 0, 0.3865], ["Au", "4i", 0.137, 0, 0.1184], ["Al", "4i", 0.1981, 0, 0.839], ["Al", "4i", 0.4785, 0, 0.1596]], "relaxed_in": "r²SCAN", "starting_structure": "a calculated one from the Alexandria database"}, "ground_state": {"method": "r²SCAN", "program": "our DFT code", "energy_above_hull_meV_per_atom": 95, "magnetic_order": "none"}, "run_times": {"this_property": ["Our DFT code, r²SCAN single point with Bader charges (12 atoms, 648 k-points): 41 s on 16 vCPUs (Intel Xeon)."]}}